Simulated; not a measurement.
{"material": "amorphous Sb₄₇Se₂₉Te₂₄", "family": "infrared chalcogenide glasses", "design": {"base": "Sb", "second": "Te", "second_percent": 24, "third": "Se", "third_percent": 29, "fourth": null, "fourth_percent": 0}, "nominal_atomic_percent": {"Sb": 47.0, "Se": 29.0, "Te": 24.0}, "method": "One cell of this glass, which learned potentials quenched from the melt and DFT then relaxed. One cell's values scatter about the glass's. The melts were cooled under a load, which was chosen to bring six trial glasses near their measured densities. So fast a quench leaves more disorder than a real glass has, and the composition may really crystallise or unmix. VASP then calculated the cells in r²SCAN+rVV10 at one k-point, without spin. A learned potential proposes how the ions follow a strain or a field, and directions in which it slides are pinned. That can leave one cell's modulus a fifth too high. The moduli are Voigt's averages, an upper bound. Neighbours are counted within 0.4 Å of the sum of their covalent radii but not across four-membered rings, and their means are over the atoms. The mean bond length averages each kind of bond's median. The formation energy is from the elements' crystals and molecules, with no correction. The electrons' responses are plain r²SCAN's. The spectrum is of independent electrons on a finer mesh, with the empty bands raised by HSE06's shift. Tauc's line is fitted where α is 100,000 to 400,000 per cm. The index is at 1550 nm, from that spectrum alone. The index leaves out the defects' absorption, below the Tauc gap or under 0.25 eV in r²SCAN. A nearly gapless cell's index can be a fifth from the others'.", "check_against_measurements": {"summary": "Against measurements on chalcogenide films and glasses, this method's mean error, and its root-mean-square error in a change, were: density 3% low and 4% (32 cases, and 1 with no value); Young's modulus 14% low and 20% (32 cases); index 7% high and 11% (18 cases); dielectric constant κ 4% high and 24% (8 cases, and 2 with no value); Tauc gap 22% low and 29% (27 cases). Over amorphous materials of all sorts, they were 1% high and 2% for 50 bond lengths, and 1% high and 13% for 53 coordination numbers. Between like materials the Tauc gap did no better than predicting no change. There were too few cases to judge dielectric constant κ. No formation energy or thermal conductivity was compared.", "properties": {"density": {"bar": "met", "least_change_taken_as_resolved": "10%"}, "Young's modulus": {"bar": "missed, with an error in a change of 20%, against a bar of 13% and 44% for predicting no change", "least_change_taken_as_resolved": "22%"}, "refractive index": {"bar": "missed, with an error in a change of 11%, against a bar of 3.5% and 22% for predicting no change", "least_change_taken_as_resolved": "13%"}, "mean bond length": {"bar": "missed, with an error in a change of 2.7% among films, against a bar of 2% and 22% for predicting no change", "least_change_taken_as_resolved": "4%"}, "mean coordination number": {"bar": "missed, with an error in a change of 13% (15% among films), against a bar of 10% and 69% for predicting no change", "least_change_taken_as_resolved": "17%"}}, "failed": {"Tauc gap, between like materials": "an error in a change of 29%, against a bar of 9% and 24% for predicting no change"}}, "atoms_in_the_cell": {"Sb": 46, "Se": 29, "Te": 24}, "density_g_per_cm3": 5.584, "youngs_modulus_gpa": 20.643, "mean_coordination": 2.626, "mean_bond_length_angstrom": 2.774, "formation_energy_ev_per_atom": -0.073, "bulk_modulus_gpa": 16.252, "shear_modulus_gpa": 8.012, "failures": [], "structure_from_the_learned_potential": {"cubic_cell_side_angstrom": 14.543, "positions_angstrom": {"Sb": [[1.526, 11.754, 6.931], [13.999, 7.456, 5.133], [3.51, 1.258, 10.731], [5.771, 7.744, 14.074], [5.696, 2.656, 2.084], [9.41, 1.913, 2.964], [1.413, 11.654, 11.364], [12.999, 12.142, 8.577], [10.055, 9.719, 10.37], [7.851, 9.699, 3.623], [2.901, 0.133, 0.776], [2.747, 7.925, 3.101], [14.332, 3.47, 9.434], [3.612, 4.387, 3.277], [12.957, 9.654, 10.644], [7.735, 14.206, 3.717], [0.38, 0.036, 4.028], [5.397, 13.604, 7.345], [2.607, 5.229, 12.423], [5.835, 13.142, 10.961], [14.02, 1.122, 11.121], [3.731, 12.043, 3.727], [10.045, 13.23, 0.582], [10.969, 8.781, 6.642], [9.882, 2.234, 10.856], [14.237, 3.732, 5.285], [5.836, 2.568, 11.97], [12.083, 7.858, 3.009], [9.568, 6.314, 4.078], [13.172, 9.912, 13.477], [13.751, 6.965, 9.927], [12.857, 3.246, 1.135], [1.807, 7.649, 10.995], [8.058, 3.874, 4.628], [8.951, 2.961, 0.242], [11.543, 0.628, 6.361], [7.987, 5.612, 9.25], [8.364, 1.536, 8.391], [0.259, 6.724, 0.325], [13.769, 14.073, 0.305], [5.807, 5.297, 6.476], [5.022, 9.522, 6.76], [9.565, 9.383, 0.294], [4.749, 9.74, 12.109], [12.014, 5.655, 11.846], [6.204, 7.836, 10.064]], "Se": [[5.206, 5.909, 12.261], [14.311, 1.995, 7.259], [12.251, 7.425, 14.017], [11.908, 1.85, 3.582], [12.263, 12.562, 1.798], [13.584, 9.284, 6.924], [8.252, 8.03, 13.019], [10.356, 11.43, 13.222], [10.723, 4.736, 0.825], [3.151, 6.275, 1.061], [1.677, 1.337, 12.581], [6.163, 2.678, 9.144], [7.096, 4.608, 1.099], [7.15, 9.643, 8.444], [4.241, 2.358, 14.474], [12.579, 5.512, 6.233], [2.417, 9.9, 5.379], [6.062, 11.879, 5.504], [10.368, 10.938, 8.005], [5.225, 6.363, 4.189], [4.953, 13.817, 2.093], [11.612, 3.806, 9.591], [13.923, 5.297, 2.431], [7.796, 11.02, 1.298], [7.472, 13.202, 8.862], [13.832, 12.637, 12.596], [6.966, 11.074, 11.997], [8.118, 7.509, 2.257], [1.245, 9.027, 13.177]], "Te": [[3.724, 3.226, 6.074], [9.455, 13.296, 5.687], [8.105, 7.613, 6.177], [4.116, 6.996, 8.286], [14.037, 3.978, 12.944], [11.351, 14.327, 9.242], [9.758, 3.645, 6.856], [1.542, 2.115, 2.376], [6.364, 1.276, 5.644], [0.217, 9.082, 1.977], [2.927, 3.902, 9.875], [13.074, 12.766, 5.762], [4.603, 9.786, 2.118], [11.422, 0.78, 13.703], [3.742, 11.114, 8.758], [7.442, 0.307, 12.539], [10.752, 10.237, 4.041], [8.533, 4.535, 11.847], [1.801, 5.311, 6.338], [1.093, 12.407, 2.335], [2.573, 14.215, 5.816], [10.415, 7.118, 9.344], [0.942, 13.828, 9.405], [3.469, 12.27, 13.178]]}}, "structure_relaxed_by_dft": {"cubic_cell_side_angstrom": 14.824, "positions_angstrom": {"Sb": [[1.406, 12.103, 7.028], [14.117, 7.484, 5.138], [3.533, 1.605, 10.838], [5.92, 8.185, 14.344], [5.865, 2.659, 1.925], [9.823, 2.138, 3.156], [1.448, 11.79, 11.924], [13.141, 12.552, 8.713], [10.388, 10.074, 10.549], [7.995, 9.55, 3.747], [2.952, 14.751, 0.885], [2.882, 8.18, 3.256], [14.488, 3.544, 9.565], [3.796, 4.414, 3.229], [13.283, 10.007, 10.97], [8.145, 14.622, 3.631], [0.469, 0.068, 4.094], [5.463, 13.624, 7.555], [2.744, 5.617, 12.705], [5.973, 13.422, 11.143], [14.254, 1.152, 11.256], [3.872, 12.289, 3.93], [10.291, 13.307, 0.626], [11.181, 8.883, 6.926], [10.197, 2.58, 11.06], [14.558, 3.734, 5.406], [5.743, 2.634, 12.503], [12.008, 7.951, 3.192], [9.923, 6.034, 3.912], [13.311, 10.146, 13.851], [14.05, 7.308, 10.286], [13.21, 3.43, 0.9], [1.857, 8.088, 11.325], [7.832, 3.657, 5.034], [9.29, 2.688, 0.302], [11.818, 0.611, 6.247], [7.961, 5.591, 9.467], [8.435, 1.77, 8.783], [0.366, 6.99, 0.519], [13.956, 14.268, 0.481], [6.005, 5.476, 6.393], [4.934, 9.604, 7.017], [9.745, 9.416, 0.34], [4.863, 10.076, 12.325], [12.312, 5.958, 12.212], [6.235, 7.905, 10.188]], "Se": [[5.337, 6.218, 12.655], [14.653, 2.046, 7.428], [12.485, 7.638, 14.339], [12.266, 1.324, 3.568], [12.495, 12.627, 1.865], [13.778, 9.331, 6.944], [8.333, 8.293, 13.265], [10.567, 11.529, 13.561], [10.967, 4.682, 0.493], [3.109, 6.637, 1.131], [1.717, 1.368, 12.65], [6.381, 3.317, 9.209], [7.378, 4.459, 0.86], [7.244, 9.432, 8.263], [4.197, 2.402, 14.709], [12.772, 5.445, 6.231], [2.274, 10.305, 5.43], [6.151, 12.081, 5.591], [10.518, 11.131, 8.109], [5.436, 6.364, 3.99], [5.061, 14.08, 2.177], [11.895, 4.143, 9.719], [14.143, 5.403, 2.386], [7.987, 10.971, 1.445], [7.543, 13.237, 9.019], [14.149, 12.918, 13.024], [7.1, 11.343, 12.181], [8.423, 7.46, 2.243], [1.167, 9.398, 13.577]], "Te": [[3.81, 3.343, 5.966], [9.631, 13.663, 5.762], [8.515, 7.263, 6.065], [3.919, 7.336, 8.621], [14.39, 4.204, 13.195], [11.541, 14.705, 9.402], [9.942, 3.333, 6.911], [1.675, 2.049, 2.406], [6.374, 1.255, 5.421], [0.315, 9.225, 2.291], [3.008, 4.324, 10.193], [13.407, 12.923, 5.849], [4.655, 10.08, 2.239], [11.619, 0.528, 13.947], [3.869, 11.483, 8.9], [7.559, 0.456, 12.601], [10.813, 10.313, 4.271], [8.709, 4.738, 12.053], [1.87, 5.448, 6.139], [1.177, 12.722, 2.393], [2.586, 14.495, 5.993], [10.536, 7.424, 9.703], [0.802, 13.996, 9.728], [3.622, 12.425, 13.632]]}}, "run_times": ["melt and quench on a learned NEP in LAMMPS, and an anneal on PET-MAD-S 1.6, 6 runs (99 to 101 atoms): 1,007 to 1,453 s each on 4 vCPUs (AMD EPYC).", "r²SCAN+rVV10 relaxation in VASP, 6 runs (99 to 101 atoms): 588 to 1,195 s each on 16 vCPUs (AMD EPYC).", "r²SCAN response to a field in VASP, 4 runs (99 to 101 atoms): 1,924 to 4,739 s each on 16 vCPUs (AMD EPYC).", "r²SCAN+rVV10 force constants in VASP, 3 runs (99 to 101 atoms): 537 to 753 s each on 16 vCPUs (AMD EPYC, Intel Xeon).", "r²SCAN+rVV10 elastic constants in VASP, 6 runs (99 to 101 atoms): 821 to 1,932 s each on 16 vCPUs (AMD EPYC, Intel Xeon).", "HSE06 levels in VASP, 4 runs (99 to 101 atoms): 165 to 241 s each on 16 vCPUs (AMD EPYC, Intel Xeon).", "r²SCAN optical spectrum in VASP, 4 runs (99 to 101 atoms): 415 to 930 s each on 16 vCPUs (AMD EPYC, Intel Xeon)."]}